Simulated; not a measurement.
{"formula": "Sc12Ni6Te", "space_group": "Im-3", "property": "orbital make-up of the electronic states", "method": {"name": "r²SCAN, with Löwdin's projections of the states", "program": "our DFT code", "known_error": "In our tests on 61 crystals, our DFT code and VASP agreed within 0.05 eV on a centre and 1 point on a share nine times in ten, but another choice of orbitals often changes a share by 10 to 60% of itself, and typically moves a centre by 0.1 eV, or by 0.3 for an early metal's d and 0.7 for a metal's p."}, "notes": ["Our DFT code projects the states on free atoms' orbitals, made orthogonal by Löwdin's method, and our own script averages over energy, so counts and shares are approximate.", "A shell's centre is the mean energy of the middle 80% of its filled states, over all its element's atoms, and its marks are the means around their 10% and 90% points. Its count includes its share of the bonds, so a formally empty shell has one too.", "Energies are from the Fermi level, and states are counted down to −12 eV, or −17 for Sc 3d, Te 5s and Te 5p. A shell may have gaps between its marks, so its centre is a mean and needn't be a level. Weight in a distant band can pull a mark far out, and the centre too.", "Densities of states are of both spins, and are converged to about 5%, except beside narrow peaks and in dips. Those at the Fermi level are averaged over about 0.1 eV, so beside a steep edge they take in its tail.", "The rest of the states lies in shells that aren't named, such as most elements' outer s, or in no orbital, as between the atoms. Most metals' empty p shells aren't projected on, so their neighbours' counts and shares take in part of that weight.", "The d shell of Sc is wide enough to take in part of the neighbours' states, so its weight in the filled states and at the Fermi level can be too high.", "These states are calculated without spin–orbit coupling, which would split Te 5p."], "structure": {"cell": {"a": 9.037}, "sites": [["Sc", "24g", 0, 0.1899, 0.3035], ["Ni", "12e", 0.1318, 0, 0.5], ["Te", "2a", 0, 0, 0]], "relaxed_in": "r²SCAN", "starting_structure": "a calculated one from the Alexandria database"}, "values": {"filled_shells": {"Sc 3d": {"electrons_per_atom": 1.9, "centre_eV": -1.51, "lower_mark_eV": -3.5, "upper_mark_eV": -0.1}, "Ni 3d": {"electrons_per_atom": 8.9, "centre_eV": -2.26, "lower_mark_eV": -3.0, "upper_mark_eV": -1.3}, "Te 5s": {"electrons_per_atom": 1.7, "centre_eV": -12.96, "lower_mark_eV": -13.0, "upper_mark_eV": -11.2}, "Te 5p": {"electrons_per_atom": 4.7, "centre_eV": -4.81, "lower_mark_eV": -5.6, "upper_mark_eV": -2.5}}, "states_at_the_fermi_level_per_eV_per_atom": 0.74, "mean_states_per_eV_per_atom_in_ranges_from_the_fermi_level": {"−1.5 to 0 eV": 0.79, "−0.3 to 0 eV": 1.32, "0 to 0.3 eV": 0.35, "0 to 1.5 eV": 1.0}, "shares_at_the_fermi_level_percent": {"Sc 3d": 68, "Ni 3d": 14, "Te 5p": 1, "the rest": 18}, "states_at_the_fermi_level_per_eV_per_atom_of_its_element": {"Sc 3d": 0.79, "Ni 3d": 0.32, "Te 5s": 0.028, "Te 5p": 0.078}}, "ground_state": {"method": "r²SCAN", "program": "our DFT code", "energy_above_hull_meV_per_atom": 25, "magnetic_order": "none"}, "notes_on_the_results": {"notes": ["Within 1.5 eV of the Fermi level the density of states, per eV and atom and averaged over about 0.1 eV, is highest (1.62) at +0.85 eV. Within 1.5 eV of the Fermi level it is lowest (0.21) at +0.25 eV."]}, "run_times": {"this_property": ["Our DFT code, r²SCAN single point with density of states (19 atoms, 6×6×6 k-mesh, 11×11×11 k-mesh for the density of states): 36 s on 16 vCPUs (AMD EPYC)."]}}